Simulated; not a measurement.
{"formula": "K4CaU3S12", "space_group": "Im-3m", "property": "effective masses", "method": {"name": "r²SCAN+rVV10 without spin–orbit coupling or phonons, as the bare bands' conductivity masses, averaged over each edge's carriers at 300 K", "program": "The DFT code and BoltzTraP2 26.3.1"}, "notes": ["The distance to the next band is the least at one k-point, among the states within 0.1 eV of the edge.", "The calculated cell is nearly 4 copies of a smaller one. That folds the bands, so the next band can be the same one, brought from another wavevector.", "In reality an actinide's 5f bands are much changed by spin–orbit coupling and by correlation, which are left out, so the figures for any edge that is made of them are only a rough guide.", "The remaining notes are on the crystal's structure and ground state.", "The ground state's two gaps alone don't show whether spin–orbit coupling has inverted the bands.", "With spin–orbit coupling a gap in r²SCAN+rVV10 is usually too narrow, unless the bands are inverted, so it needn't be nearer the real one than the gap without."], "caution": "Some of these results are doubtful; see the notes after them.", "structure": {"cell": {"a": 10.315}, "sites": [["K", "8c", 0.25, 0.25, 0.25], ["Ca", "2a", 0, 0, 0], ["U", "6b", 0, 0.5, 0.5], ["S", "12d", 0.25, 0, 0.5], ["S", "12e", 0.2639, 0, 0]], "relaxed_in": "r²SCAN+rVV10", "starting_structure": "a calculated one from the Alexandria database"}, "values": {"electron_mass_mₑ": 4.1, "electron_density_of_states_mass_mₑ": 6.8, "effective_density_of_conduction_states_at_300_K_per_cm3": 4.4e+20, "distance_to_the_next_conduction_band_eV": 0.0, "hole_mass_mₑ": 0.6, "hole_density_of_states_mass_mₑ": 3.2, "effective_density_of_valence_states_at_300_K_per_cm3": 1.5e+20, "distance_to_the_next_valence_band_eV": 0.0}, "ground_state": {"method": "r²SCAN+rVV10", "program": "dft", "energy_above_hull_meV_per_atom": 94, "magnetic_order": "none"}, "notes_on_the_results": {"notes": ["Three bands meet at the conduction bottom, to within 5 meV.", "Three bands meet at the valence top, to within 5 meV.", "The remaining notes are on the crystal's structure and ground state.", "At its size, the gap in r²SCAN+rVV10 is typically 20 to 40% too narrow, by our tests, and can be under half the real one."], "on_the_method": {"known_error": "We have no test on bands as narrow as its electrons', whose masses depend strongly on the functional, and whose real carriers often hop as small polarons."}}, "run_times": {"this_property": ["r²SCAN+rVV10 single point with band energies, 6 runs (20 atoms, 4×4×4 k-mesh): from 13 s (bands at 10 k-points) to 64 s (bands at 320 k-points) on 16 vCPUs, summing to 3.2 min.", "r²SCAN+rVV10 single point with band energies (20 atoms, 4×4×4 k-mesh, bands at 1 k-point): 30 s on 4 vCPUs (Intel Xeon).", "BoltzTraP2, band interpolation and Boltzmann transport (20 atoms, 12 bands, 436 irreducible k-points): 10 s on 4 vCPUs (AMD EPYC).", "Together these used 55 vCPU-minutes."]}}